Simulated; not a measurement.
{"formula": "Cs4CuSb2Cl12", "space_group": "C2/m", "property": "Bader charges", "method": {"name": "r²SCAN+U+rVV10 (U = 3 eV on Cu), with Bader's analysis of the density", "program": "our DFT code", "known_error": "In our tests on over 100 crystals, our DFT code's and VASP's mean charges of an element differed by 0.01 e in the median, and by about 0.3 e at most, in perchlorates, where our DFT code's match a calculation with all the electrons."}, "notes": ["Sites are numbered by element in the order of the structure's list, and are given only where an element's atoms differ by 0.05 e or more.", "A Bader charge is not an oxidation state: in a salt it's usually smaller, and in an alloy it also counts how the atoms share the space.", "Our own script averages the atoms' charges, and gives any maximum of the density on a bond between two like atoms of a non-metal or metalloid to those atoms.", "The values leave out spin–orbit coupling.", "The remaining notes are on the crystal's structure and ground state.", "In our tests on five chlorides and bromides, the gap in r²SCAN with a U was up to 1.5 eV too narrow.", "r²SCAN+U+rVV10 can choose the wrong magnetic order, or give one to a crystal that really has none."], "values": {"mean_charges_e": {"Cs": 0.88, "Cu": 0.92, "Sb": 1.71, "Cl": -0.65}, "charges_of_unlike_sites_e": {"Cl1": -0.7, "Cl2": -0.67, "Cl3": -0.66, "Cl4": -0.62}, "mean_basin_volumes_Å3": {"Cs": 36.7, "Cu": 11.1, "Sb": 17.9, "Cl": 30.8}}, "structure": {"cell": {"a": 12.931, "b": 7.276, "c": 12.915, "beta": 111.75}, "sites": [["Cs", "4i", 0.1233, 0, 0.3725], ["Cs", "4i", 0.3742, 0, 0.1229], ["Cu", "2a", 0, 0, 0], ["Sb", "4i", 0.2508, 0, 0.7446], ["Cl", "4i", 0.1269, 0, 0.8692], ["Cl", "4i", 0.3703, 0, 0.6242], ["Cl", "8j", 0.1131, 0.2263, 0.1133], ["Cl", "8j", 0.1302, 0.2423, 0.6273]], "relaxed_in": "r²SCAN+U+rVV10 (U = 3 eV on Cu)", "starting_structure": "a calculated one from the Materials Project"}, "ground_state": {"method": "r²SCAN+U+rVV10", "program": "our DFT code", "energy_above_hull_meV_per_atom": 0, "magnetic_order": "antiferromagnetic"}, "run_times": {"this_property": ["Our DFT code, r²SCAN+U+rVV10 single point with Bader charges (38 atoms, 36 k-points, spin-polarised): 3.0 min on 16 vCPUs (Intel Xeon)."]}}